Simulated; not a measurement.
{"formula": "La3Rh2PtSn3", "space_group": "P-62m", "property": "orbital make-up of the electronic states", "method": {"name": "r²SCAN, with Löwdin's projections of the states", "program": "our DFT code", "known_error": "In our tests on 61 crystals, our DFT code and VASP agreed within 0.05 eV on a centre and 1 point on a share nine times in ten, but another choice of orbitals often changes a share by 10 to 60% of itself, and typically moves a centre by 0.1 eV, or by 0.3 for an early metal's d and 0.7 for a metal's p."}, "notes": ["Our DFT code projects the states on free atoms' orbitals, made orthogonal by Löwdin's method, and our own script averages over energy, so counts and shares are approximate.", "A shell's centre is the mean energy of the middle 80% of its filled states, over all its element's atoms, and its marks are the means around their 10% and 90% points. Its count includes its share of the bonds, so a formally empty shell has one too.", "Energies are from the Fermi level, and states are counted down to −12 eV, or −17 for La 5d, Sn 5s and Sn 5p. A shell may have gaps between its marks, so its centre is a mean and needn't be a level. Weight in a distant band can pull a mark far out, and the centre too.", "Densities of states are of both spins, and are converged to about 5%, except beside narrow peaks and in dips. Those at the Fermi level are averaged over about 0.1 eV, so beside a steep edge they take in its tail.", "The rest of the states lies in shells that aren't named, such as most elements' outer s, or in no orbital, as between the atoms. Most metals' empty p shells aren't projected on, so their neighbours' counts and shares take in part of that weight.", "The d shell of La is wide enough to take in part of the neighbours' states, so its weight in the filled states and at the Fermi level can be too high.", "The f shell of La is empty in the free atom, so its count is mixed in from other states, and its weight in the filled states and at the Fermi level depends much on the projection.", "These states are calculated without spin–orbit coupling, which would split Pt 5d and Sn 5p."], "values": {"filled_shells": {"La 5d": {"electrons_per_atom": 2.2, "centre_eV": -2.35, "lower_mark_eV": -6.2, "upper_mark_eV": -0.3}, "La 4f": {"electrons_per_atom": 0.2, "centre_eV": -1.61, "lower_mark_eV": -3.7, "upper_mark_eV": -0.2}, "Rh 4d": {"electrons_per_atom": 8.4, "centre_eV": -2.1, "lower_mark_eV": -3.0, "upper_mark_eV": -1.0}, "Pt 5d": {"electrons_per_atom": 8.9, "centre_eV": -3.59, "lower_mark_eV": -4.9, "upper_mark_eV": -2.2}, "Sn 5s": {"electrons_per_atom": 1.3, "centre_eV": -7.51, "lower_mark_eV": -9.3, "upper_mark_eV": -3.4}, "Sn 5p": {"electrons_per_atom": 2.7, "centre_eV": -2.67, "lower_mark_eV": -5.9, "upper_mark_eV": -0.4}}, "states_at_the_fermi_level_per_eV_per_atom": 0.51, "mean_states_per_eV_per_atom_in_ranges_from_the_fermi_level": {"−1.5 to 0 eV": 0.69, "−0.3 to 0 eV": 0.75, "0 to 0.3 eV": 0.36, "0 to 1.5 eV": 0.44}, "shares_at_the_fermi_level_percent": {"La 5d": 35, "Sn 5p": 27, "Rh 4d": 20, "La 4f": 5, "Pt 5d": 3, "Sn 5s": 1, "the rest": 9}, "states_at_the_fermi_level_per_eV_per_atom_of_its_element": {"La 5d": 0.53, "La 4f": 0.076, "Rh 4d": 0.46, "Pt 5d": 0.15, "Sn 5s": 0.019, "Sn 5p": 0.41}}, "structure": {"cell": {"a": 7.579, "c": 4.211}, "sites": [["La", "3f", 0.4171, 0, 0], ["Rh", "2d", "1/3", "2/3", 0.5], ["Pt", "1a", 0, 0, 0], ["Sn", "3g", 0.7501, 0, 0.5]], "relaxed_in": "r²SCAN", "starting_structure": "a calculated one from the Open Quantum Materials Database"}, "ground_state": {"method": "r²SCAN", "program": "our DFT code", "energy_above_hull_meV_per_atom": 37, "magnetic_order": "none"}, "notes_on_the_results": {"notes": ["Within 1.5 eV of the Fermi level the density of states, per eV and atom and averaged over about 0.1 eV, is highest (1.12) at the lower end of that range. Within 1.5 eV of the Fermi level it is lowest (0.21) at +0.55 eV."]}, "run_times": {"this_property": ["Our DFT code, r²SCAN single point with density of states (9 atoms, 324 k-points, 1,600-point k-mesh for the density of states): 27 s on 16 vCPUs (AMD EPYC)."]}}